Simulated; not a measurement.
{"formula": "SrPdZn", "space_group": "Pnma", "property": "Bader charges", "method": {"name": "r²SCAN, with Bader's analysis of the density", "program": "our DFT code", "known_error": "In our tests on over 100 crystals, our DFT code's and VASP's mean charges of an element differed by 0.01 e in the median, and by about 0.3 e at most, in perchlorates, where our DFT code's match a calculation with all the electrons."}, "notes": ["A Bader charge is not an oxidation state: in a salt it's usually smaller, and in an alloy it also counts how the atoms share the space.", "Our own script averages the atoms' charges, and gives any maximum of the density on a bond between two like atoms of a non-metal or metalloid to those atoms.", "Electrons between the atoms, as in an electride, count as an atom's unless the density has a maximum there."], "values": {"mean_charges_e": {"Sr": 1.32, "Pd": -1.18, "Zn": -0.15}, "mean_basin_volumes_Å3": {"Sr": 19.2, "Pd": 27.9, "Zn": 19.6}}, "structure": {"cell": {"a": 7.509, "b": 4.557, "c": 7.791}, "sites": [["Sr", "4c", 0.0087, 0.25, 0.1961], ["Pd", "4c", 0.3081, 0.25, 0.9074], ["Zn", "4c", 0.1722, 0.25, 0.5828]], "relaxed_in": "r²SCAN", "starting_structure": "a calculated one from the Materials Cloud three-dimensional crystals database, as copied in the data set Massive Atomic Diversity"}, "ground_state": {"method": "r²SCAN", "program": "our DFT code", "energy_above_hull_meV_per_atom": 0, "magnetic_order": "none"}, "run_times": {"this_property": ["Our DFT code, r²SCAN single point with Bader charges (12 atoms, 350 k-points): 14 s on 16 vCPUs (Intel Xeon)."]}}